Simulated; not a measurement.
{"formula": "ZnAlON", "space_group": "Pmc2_1", "property": "dielectric response", "method": {"name": "r²SCAN perturbation theory, at 0 K", "program": "dft", "known_error": "In our tests against measurements, in r²SCAN, electronic permittivities of main-group and closed-shell compounds were typically 4% too high (65 crystals), and static ones under 20 were 4% off (85, mostly measured at room temperature)."}, "notes": ["The indices and the reflectance, at normal incidence, hold well below the gap and above the vibrations, and the polarisability is by Clausius and Mossotti's relation. A single permittivity is a mean over directions, and the single index and the reflectance follow from the mean electronic permittivity. The principal indices are listed lowest first, and the birefringence is their spread.", "Tensors have x along a and y in the plane of a and b, and a Born tensor is that of the atom at its site's listed position, with a row for each direction of the field.", "The listed frequencies are harmonic, at Γ and transverse, with each degenerate set given once. Stability away from Γ wasn't calculated.", "The static permittivity is for a cell that keeps its shape, so it leaves out any part from a piezoelectric strain.", "The remaining notes are on the crystal's structure and ground state.", "The gap of an oxide of Zn, Cd, In or tetravalent Sn in r²SCAN is often half the real one."], "caution": "Some of these results are doubtful; see the notes after them.", "structure": {"cell": {"a": 3.161, "b": 5.446, "c": 5.157}, "sites": [["Zn", "2a", 0, 0.1806, 0], ["Al", "2b", 0.5, 0.3437, 0.4848], ["O", "2a", 0, 0.1888, 0.5871], ["N", "2b", 0.5, 0.347, 0.1282]], "relaxed_in": "r²SCAN", "starting_structure": "a calculated one from the Open Quantum Materials Database"}, "values": {"static_permittivity": 9.08, "electronic_permittivity": 4.2, "ionic_permittivity": 4.88, "refractive_index": 2.05, "principal_refractive_indices": [2.044, 2.047, 2.056], "birefringence": 0.012, "reflectance_below_the_gap": 0.118, "electronic_polarisability_Å3_per_formula_unit": 5.47, "static_permittivity_tensor": [[7.84, 0, 0], [0, 8.64, 0], [0, 0, 10.7]], "electronic_permittivity_tensor": [[4.19, 0, 0], [0, 4.18, 0], [0, 0, 4.23]], "born_charges_e": [{"site": "Zn", "mean": 1.94, "tensor": [[1.87, 0, 0], [0, 2.03, 0.06], [0, 0.01, 1.93]]}, {"site": "Al", "mean": 2.64, "tensor": [[2.62, 0, 0], [0, 2.51, 0.21], [0, -0.06, 2.8]]}, {"site": "O", "mean": -2.26, "tensor": [[-2.2, 0, 0], [0, -2.33, -0.02], [0, 0.11, -2.25]]}, {"site": "N", "mean": -2.32, "tensor": [[-2.29, 0, 0], [0, -2.2, 0.07], [0, 0.07, -2.48]]}], "infrared_active_frequencies_cm-1": [127, 151, 212, 225, 296, 353, 353, 423, 492, 526, 541, 550, 602, 642, 715, 774, 778], "permittivity_that_each_adds": [0.09, 0.04, 0.95, 0.0, 0.4, 0.0, 0.19, 0.57, 0.24, 0.34, 1.1, 0.17, 0.12, 0.14, 0.2, 0.09, 0.26], "other_optical_frequencies_cm-1": [121, 202, 546, 573], "highest_polar_longitudinal_frequency_cm-1": 880}, "ground_state": {"method": "r²SCAN", "program": "dft", "energy_above_hull_meV_per_atom": 59, "magnetic_order": "none"}, "notes_on_the_results": {"notes": ["The k-mesh may be coarse for the vibrations. It wasn't refined further, since a small error in their forces would change the static permittivity by under 4%.", "Of the 4.88 that the ions add to the mean permittivity, 1.10 comes from the vibration at 541 cm⁻¹ (kinetic energy 53% O, 34% Al and 11% N), 0.95 from that at 212 cm⁻¹ (43% Zn, 25% Al, 19% O and 13% N) and 0.57 from that at 423 cm⁻¹ (65% O and 29% Al). The polar vibrations' mean frequency, weighted by what each adds and taken over inverse squares, is 344 cm⁻¹. That leaves out those under 151 cm⁻¹, which together add only 0.09.", "The lowest optical vibration's kinetic energy is 87% Zn and 12% N, and the highest one's 73% N and 26% Al.", "The remaining notes are on the crystal's structure and ground state.", "The crystal lies 59 meV per atom above another structure of this formula, one from OQMD in space group Pmc2_1 too but with its atoms arranged differently."]}, "run_times": {"this_property": ["r²SCAN DFPT Γ-point phonons, permittivity and Born charges with their ground state (8 atoms, 168 k-points, further k-points of its own for the field's response): 21 s on 16 vCPUs (AMD EPYC)."]}}